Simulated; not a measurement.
{"kind": "the pinning of a ferroelectric domain wall by a point defect", "material": "AlN", "phase": "wurtzite (P6₃mc), whose non-polar parent has flat hexagonal layers. That phase is assumed, and needn't be the stable one, nor switch in practice", "condition": "on its own relaxed lattice", "wall": "180° wall on (21-30), an IDB* with a kink every 2½ cells, whose step moves those kinks", "defect": "a proton bound to N, with a charge of +1", "site": "at (0.667, 0.333, 0) of the non-polar parent's cell", "method": "Plane-wave PAW DFT at 0 K, with no applied field and no zero-point energy, in our DFT code, whose builds are named with the runs below. The main method is r²SCAN+rVV10, on whose forces the structures were relaxed. The periodic cell has 216 sites and two walls, and is 27 Å long. Its vectors are held at the clean cell's, midway through a step. The defect repeats every 8.2 Å along the wall, one to 82 Å², and every energy is for that area. A uniform background balances its charge, with no correction. Its images make a charged sheet, whose field can attract a wall that is more polarisable than a domain. One wall was put at 8 places, 1.0 Å apart. At each, the defect began on its own site, wherever the switching had carried that, and its diffusion wasn't searched. Deep in a domain the defect lies 8.5 Å or more from either wall. Each time DFT relaxed it, the learned potential PET-MAD then relaxed 11 shaken copies, and DFT tried the lowest other forms that it found, and those from the wall's other places, if any. A wall's stated distance leaves out any slide or lean of under a fifth of a step. At its lowest place, the host's moves and any empty site count from a clean cell whose wall lies only about there, which can shift them by 0.1 Å or more. A climbing elastic band joins each place to the next. It began on the clean wall's path, and on another too where PET-MAD found a lower one from other orders of the moving rows. The values in r²SCAN, PBEsol, LDA and HSE06 are single points on the main method's structures, stretched to each one's own lattice, which tend to agree better than separate relaxations would. Our DFT code's energies are on a shifted 2×2×1 k-mesh, at a cutoff of 540 eV (510 in HSE06). Its search for lower electronic states was on for each of those points, which were closed shells, without spin.", "numerical_checks": "For 55 cases in AlN, GaN and ZnO, a cell of 1.5 or 2 times the area, with longer columns, changed 54 bindings by 0.012 eV on average (7% of their mean size, and 0.15 eV at most, though some under 0.04 eV rose by half or more), and one by 0.22 eV, or 46% (GaN's N vacancy with a charge of +3, which took another form in the wider cell). But the barrier through the defect, less the clean wall's, fell in 46 of the 47 that have one, on average by about 100% of its mean size, and in nine enough to change its sign. For three defects in PbTiO₃, at 2.25 times the area, those two changes were 27% and 87%. For six at HfO₂'s Pbca wall, at twice the area, they were 7% and 104%, and for a charged vacancy the second changed sign. At another of HfO₂'s (010) walls three bindings fell by 8 to 38%, most for a charged vacancy that had held the wall partway through a step. So barriers, and such bindings, hold only for the cell that is named. Other walls of fluorites, and the niobates, hadn't been compared so. In 16 cases VASP's bindings on the same structures differed by 4% on average. Three times as many shaken copies changed none of 15 defects in AlN, HfO₂ and PbTiO₃ by over 1 meV, but shakes can miss a lower form altogether. Only fluorites can have had such starts, and the method says if they did. ", "series": ["The 180° wall on (21-30), an IDB* with a kink every 2½ cells, whose step moves those kinks, in AlN, on its own relaxed lattice, with a defect at (0.667, 0.333, 0) of the non-polar parent's cell, in a supercell of 216 sites, changing the defect", "The 180° wall on (21-30), an IDB* with a kink every 2½ cells, whose step moves those kinks, in AlN, with a proton bound to N, with a charge of +1, at (0.667, 0.333, 0) of the non-polar parent's cell, changing the cell's width"], "lab_check": "No measured barrier or binding energy was found, nor any directly measured wall energy, so those are unchecked. The main method met five of six marks on walls' structure and gap, which were set beforehand. At GaN's (10-10) wall one domain's Ga layers lie 7.5 pm along c from the other's N layers, against a measured 8 ± 1 (7% less), and the wall expands by 4.7 pm, against 0 ± 4, which is the miss (1.7% of the planes' spacing; Labat et al., doi:10.1021/acsnano.5b03857). That plane is lower than (11-20), as is seen. The gap there is unchanged within 0.4%, where luminescence suggests a fall of 0.55% (arXiv:1607.04036). That met its mark only barely, so small changes of a gap shouldn't be trusted. In GaN with 31% Sc, the steps between facing columns are 2% larger for the metals, and 15% smaller for N, than those imaged in a film that its authors modelled at that share (arXiv:2312.08645).", "frame": "The wall lies in the xy plane, with the domain A above it and B below, and a step moves it upwards, so that B grows. From the non-polar parent, A's cations are shifted against its anions towards +x, and B's towards −x, and at a 90° wall both towards +z as well. A row is a line of atoms along x.", "meanings": "The binding energy is how far the lowest of the wall's places lies below the defect deep in the domain that it prefers. It's about zero or negative for a defect that repels the wall. The highest climb is the largest rise from any place to a later one as the wall passes, where steps beyond those calculated are taken to have the clean barrier.", "binding_energy_eV": {"r²SCAN+rVV10": 0.55, "r²SCAN": 0.523, "PBEsol": 0.548, "LDA": 0.572, "HSE06": 0.537}, "energy_deep_in_B_less_that_deep_in_A_eV": {"r²SCAN+rVV10": 0.0, "r²SCAN": 0.0, "PBEsol": 0.0, "LDA": 0.0, "HSE06": 0.0}, "clean_wall's_barrier_eV": {"r²SCAN+rVV10": 1.025, "r²SCAN": 1.027, "PBEsol": 0.94, "LDA": 0.976, "HSE06": 1.011}, "barrier_of_the_step_through_the_defect_upwards_and_downwards_eV": {"r²SCAN+rVV10": [0.777, 0.775], "r²SCAN": [0.779, 0.777], "PBEsol": [0.746, 0.741], "LDA": [0.739, 0.736], "HSE06": [0.795, 0.792]}, "highest_climb_to_pass_the_defect_upwards_and_downwards_eV": {"r²SCAN+rVV10": [1.599, 1.702], "r²SCAN": [1.573, 1.677], "PBEsol": [1.511, 1.6], "LDA": [1.573, 1.664], "HSE06": [1.571, 1.672]}, "agreement": "The methods agree on the sign of the defect's binding energy to the wall, and span 9% of the largest value. The methods agree on the sign of the barrier of the step through the defect, as the mean of its two directions, less the clean wall's, and span 21% of the largest value. The methods agree on the sign of the highest climb to pass the defect, in the harder direction, less the clean wall's barrier, and span 6% of the largest value.", "as_the_wall_passes": {"states": ["defect deep in A", "wall 3.7 Å below the proton's anion", "top of band 1", "wall 2.7 Å below the proton's anion", "top of band 2", "wall 1.7 Å below the proton's anion", "top of band 3", "wall 0.7 Å below the proton's anion", "top of band 4", "wall 0.3 Å above the proton's anion", "top of band 5", "wall 1.4 Å above the proton's anion", "top of band 6", "wall 2.4 Å above the proton's anion", "top of band 7", "wall 3.4 Å above the proton's anion", "defect deep in B"], "energies_eV": {"r²SCAN+rVV10": [0.0, -0.009, 1.086, 0.119, 1.152, 0.166, 0.832, -0.451, 0.325, -0.449, 0.484, -0.55, 0.726, 0.097, 1.049, -0.041, 0.0], "r²SCAN": [0.0, -0.009, 1.088, 0.12, 1.155, 0.196, 0.85, -0.422, 0.357, -0.421, 0.514, -0.523, 0.742, 0.098, 1.05, -0.041, 0.0], "PBEsol": [0.0, -0.006, 0.997, 0.102, 1.052, 0.137, 0.73, -0.466, 0.279, -0.462, 0.399, -0.548, 0.641, 0.083, 0.963, -0.034, 0.0], "LDA": [0.0, -0.006, 1.034, 0.105, 1.092, 0.106, 0.754, -0.487, 0.252, -0.484, 0.411, -0.572, 0.662, 0.086, 1.0, -0.034, 0.0], "HSE06": [0.0, -0.008, 1.071, 0.114, 1.135, 0.195, 0.821, -0.444, 0.352, -0.44, 0.483, -0.537, 0.719, 0.093, 1.034, -0.039, 0.0]}}, "in_r²SCAN+rVV10": {"clean_wall_energy_mJ_per_m2": 292, "single_domain": {"lattice_Å": {"a": 3.104, "c": 4.973}, "change_of_polarisation_as_the_wall_passes_by_Berry_phases_µC_per_cm2": 269.7}, "deep_in_A": {"a proton bound to N": {"distances_to_the_nearest_counter_ions_Å": [1.01, 2.55], "Bader_charge": 0.24}, "furthest_move_of_a_host_atom": "Al, by 0.82 Å"}, "deep_in_B": {"a proton bound to N": {"distances_to_the_nearest_counter_ions_Å": [1.01, 2.55], "Bader_charge": 0.24}, "furthest_move_of_a_host_atom": "Al, by 0.82 Å"}, "at_the_lowest_of_the_wall's_places": {"a proton bound to N": {"distances_to_the_nearest_counter_ions_Å": [1.02, 2.4], "Bader_charge": 0.28}, "furthest_move_of_a_host_atom": "Al, by 0.82 Å"}}, "from_the_last_filled_level_to_the_first_empty_one_on_the_k-mesh_deep_in_A_deep_in_B_and_at_the_lowest_place_eV": {"about": "The charged sheet bends the bands across this cell, which can narrow these by 1 eV or more, and in a squat cell its images can widen them. So they're neither the crystal's gap nor a lone defect's level.", "r²SCAN+rVV10": [5.01, 5.01, 5.03], "HSE06": [5.8, 5.8, 5.8], "with_the_walls_and_no_defect": {"r²SCAN+rVV10": 5.59, "HSE06": 6.35}}, "structure_in_r²SCAN+rVV10": {"about": "The atoms within 3.9 Å of the defect at the lowest of the wall's places, in Å from it.", "atoms": ["H 0.000 0.000 0.000", "N -0.921 0.137 0.421", "Al 1.983 0.183 0.564", "Al -1.419 1.367 -0.930", "Al -1.417 -1.664 0.135", "Al -0.573 0.736 2.199", "N 1.796 1.335 -0.881", "N 1.801 -1.615 0.140", "N 1.328 0.728 2.201", "N -0.750 0.747 -2.563", "N -0.751 -2.186 -1.543", "Al 1.154 0.740 -2.572", "Al 1.153 -2.185 -1.555", "N -0.746 3.071 -0.556", "N -0.752 -2.781 1.460", "Al 1.149 3.074 -0.540", "Al 1.168 -2.786 1.464", "Al -1.327 -1.019 -2.925", "N 1.738 -1.019 -2.907", "N -3.305 1.326 -0.896", "N -3.299 -1.616 0.125", "N -1.186 2.455 2.541", "N -1.206 -0.426 3.525", "Al -3.858 0.136 0.429"]}, "notes_on_the_results": {"doubts": ["Deep in A the defect shifted 1 of the rows beside it by over a third of a reversal.", "Deep in B the defect shifted 1 of the rows beside it by over a third of a reversal."]}, "run_times": ["r²SCAN+rVV10 relaxation of the unit cell in our DFT code, with starts or steps proposed by the learned potential PET-MAD, and its Berry phases (4 atoms): 26 s on 8 vCPUs (AMD EPYC).", "r²SCAN+rVV10 relaxations and elastic bands of a clean wall in our DFT code, with starts or steps proposed by the learned potential PET-MAD (108 atoms): 710 s on 8 vCPUs (AMD EPYC).", "r²SCAN+rVV10 single points in our DFT code, with a search for lower electronic states, 3 runs (108 to 217 atoms): 142 to 821 s each on 8 vCPUs (AMD EPYC).", "r²SCAN+rVV10 relaxations and elastic bands of the clean wall in the defect's cell, in our DFT code, with starts or steps proposed by the learned potential PET-MAD (216 atoms): 2,170 s on 16 vCPUs (AMD EPYC).", "r²SCAN+rVV10 relaxations of the defect with the wall at one place, in our DFT code, with starts or steps proposed by the learned potential PET-MAD, 10 runs (217 atoms): 283 to 517 s each on 8 vCPUs (AMD EPYC).", "r²SCAN+rVV10 relaxations in our DFT code, where the defect's forms at the wall's places differed, from each other's (217 atoms): 1,643 s on 8 vCPUs (AMD EPYC).", "r²SCAN+rVV10 elastic bands of one step of the wall, in our DFT code, with starts or steps proposed by the learned potential PET-MAD, 7 runs (217 atoms): 848 to 1,845 s each on 8 vCPUs (AMD EPYC).", "r²SCAN relaxation of the unit cell in our DFT code, with starts or steps proposed by the learned potential PET-MAD, and its Berry phases (4 atoms): 22 s on 8 vCPUs (AMD EPYC).", "r²SCAN single points in our DFT code, with a search for lower electronic states, 2 runs (216 to 217 atoms): 356 to 584 s each on 8 vCPUs (AMD EPYC).", "PBEsol relaxation of the unit cell in our DFT code, with starts or steps proposed by the learned potential PET-MAD, and its Berry phases (4 atoms): 20 s on 8 vCPUs (AMD EPYC).", "PBEsol single points in our DFT code, with a search for lower electronic states, 2 runs (216 to 217 atoms): 223 to 404 s each on 8 vCPUs (AMD EPYC).", "LDA relaxation of the unit cell in our DFT code, with starts or steps proposed by the learned potential PET-MAD, and its Berry phases (4 atoms): 17 s on 8 vCPUs (AMD EPYC).", "LDA single points in our DFT code, with a search for lower electronic states, 2 runs (216 to 217 atoms): 212 to 405 s each on 8 vCPUs (AMD EPYC).", "HSE06 relaxation of the unit cell in our DFT code, with starts or steps proposed by the learned potential PET-MAD (4 atoms): 19 s on 8 vCPUs (AMD EPYC).", "HSE06 single points in our DFT code, with a search for lower electronic states, 2 runs (216 to 217 atoms): 95 to 165 s each on one H200."]}